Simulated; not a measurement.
{"formula": "NbCrMnAl", "space_group": "F-43m", "property": "magnetic moments under pressure", "method": {"name": "r²SCAN, from cells of slightly less and more volume with the shape and atoms relaxed, at 0 K", "program": "dft", "known_error": "In our tests of r²SCAN on three strongly magnetic metals, the net moment's fall with pressure was within 12% of the measured one in two of them, but three times too small in YFe₂, and in 29 crystals whose d ln m/d ln V was 1 or more, another meta-GGA found no magnetic order in half, and typically differed by a factor of two in the rest."}, "notes": ["r²SCAN can give V, Cr or Mn moments that are too large, or that the real metal lacks, and may then make it far too soft. In one test, on ten metals in which a third or more of the atoms were of those elements and had at least 1 μB, three bulk moduli were 24 to 43% below the measured ones, and the rest within 18%.", "The remaining notes are on the crystal's structure and ground state.", "r²SCAN puts the magnetic metals Cr, Fe and Co too low in energy beside many of their compounds, so one that has been made can seem unstable, most of all where that element is among its competing phases.", "r²SCAN can give a metal moments that are too large, or that the real one lacks, and can choose the wrong order."], "values": {"log_moment_slope_with_log_volume": 1.03, "hydrostatic_bulk_modulus_GPa": 175}, "structure": {"cell": {"a": 6.061}, "sites": [["Nb", "4a", 0, 0, 0], ["Cr", "4c", 0.25, 0.25, 0.25], ["Mn", "4d", 0.75, 0.75, 0.75], ["Al", "4b", 0.5, 0.5, 0.5]], "relaxed_in": "r²SCAN", "starting_structure": "a calculated one from the Open Quantum Materials Database"}, "ground_state": {"method": "r²SCAN", "program": "dft", "energy_above_hull_meV_per_atom": 37, "magnetic_order": "ferrimagnetic"}, "notes_on_the_results": {"notes": ["With 2% less and more volume (steps of 0.02 in ln V), and the shape and atoms relaxed, in the same magnetic order, the pressure changes by +3.67 and −3.34 GPa, which is a bulk modulus of 175 GPa.", "The integral of the spin density's size, which is 1.18 μB per atom, changes by −2.05% when squeezed and by +2.08% when stretched, so d ln m/d ln V is 1.03. The net moment doesn't change."]}, "run_times": {"this_property": ["r²SCAN relaxation in a fixed cell, 3 runs (4 atoms, 9×9×9 k-mesh, spin-polarised, 1 step): 10 to 14 s each on 4 vCPUs (Intel Xeon), summing to 35 s."]}}